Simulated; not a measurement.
{"material": "amorphous SiO₂/largely crystalline HfO₂ with an oxide layer of 50% Al and 50% Y", "family": "dipole layers between amorphous silica and largely crystalline hafnia", "design": {"dopant": "Y", "codopant": "Al", "share": 50}, "added_cations_1e14_per_cm2": {"Al": 3.63, "Y": 3.63}, "method": "Learned potentials made this structure. NEP89 quenched the two films, and PET-MAD relaxed them, and then, with every mass set to 25 u, melted the middle of the stack at 5000 K, held it at 3200 K for 4.5 ps, cooled it to 1400 K in 9 ps and then to 100 K, and relaxed it. r²SCAN at 500 eV (PAW, Γ point, dipole correction) then relaxed it for up to 12 steps, towards 0.12 eV/Å. Atoms tagged 0 stayed where the potentials put them, and those tagged 2 moved as one body. The undoped stacks' and crystalline oxides' values were calculated beforehand in the DFT code, with the same PAW files. A threshold shift is the vacuum step of a blank, which is the same stack with a layer of HfO₂, less this stack's.", "check_against_measurements": "This method missed its check: for six elements, differences between mean shifts were 0.32 V off, where 0.25 was allowed and predicting no change gives 0.44. That supports a large change's direction, and not its size. The other quantities are unchecked. Measured with Al alone, in other stacks: +40 mV for each 10¹⁴/cm² (Suarez-Segovia et al., IEEE Electron Device Letters), and +0.12 V for 0.56 nm of its oxide (Zheng et al., IEEE Transactions on Electron Devices, 2022). Measured with Y alone, in other stacks: −0.14 V for 0.1 nm of its oxide, and −0.22 V for 0.7 nm (Zheng et al., IEEE Transactions on Electron Devices, 2022).", "limits": "There is no silicon channel, gate metal or fixed charge, and the layer was put at the interface by hand. The potentials have no explicit long-range electrostatics. PET-MAD's energies favour large dipoles more than r²SCAN's do, so it probably exaggerates differences between layers. The slab's free faces can set its gap. The melt's height is fixed by an assumed volume for each oxide, which the added thickness mostly repeats.", "note": "This is one small glass. Its step scatters from glass to glass by 0.6 to 1.2 V, depending on the layer, so only the mean of many is a prediction. A state's shares are as the DFT code divides it among the atoms, and another division would give other shares.", "zero_of_the_shifts": "The blank only adds HfO₂ to HfO₂, which should shift nothing, yet its vacuum step lies 0.26 ± 0.05 V from that of the stack with no layer, for an unknown cause. So the zero of these shifts is unsure by about that much, and those from the blank were mostly more negative than the measured ones. This layer's mean shift is negative from the blank and positive from the stack with no layer, so the calculation doesn't show which way it moves a threshold.", "threshold_shift_of_all_cells_V": {"mean": -0.181, "standard_error": 0.07, "cells": 128, "mean_from_the_stack_with_no_layer": 0.084}, "r2SCAN": {"vacuum_step_hafnia_less_silica_eV": -1.924, "slab_gap_eV": 3.606, "highest_filled_state_shares": {"Si": 0.03, "O": 0.95, "Hf": 0.01, "Y": 0.01, "Al": 0.0}, "lowest_empty_state_shares": {"Si": 0.0, "O": 0.4, "Hf": 0.56, "Y": 0.03, "Al": 0.0}, "threshold_shift_V": 0.52, "largest_force_left_eV_per_angstrom": 0.062, "dopants": {"Al": {"effective_coordination_number": 4.18, "oxygen_bond_angstrom": 1.789, "share_of_its_oxygens_on_Si": 0.27, "share_of_its_oxygens_on_Hf": 0.8}, "Y": {"effective_coordination_number": 5.47, "oxygen_bond_angstrom": 2.289, "share_of_its_oxygens_on_Si": 0.18, "share_of_its_oxygens_on_Hf": 0.86}}, "Si_O_Si_bridges": 43, "oxygens_on_one_Si": 10, "O_O_bonds": 0}, "structure_from_the_learned_potentials": {"cell_angstrom": [10.5, 10.5, 29.0], "elements": "Si O Si O O Si Si O Si O O O O Si O Si O O O O Si O Si O O Si Si Si O O O O Si O O Si O O O Si O O O Si O Si O O O O O O O Si Si O O O O O O O Si Si Si O Si O O Si O O O Hf O O O Hf Hf O Hf O O O O O O O O O O Hf O O O Hf O O O Hf O O O O O Hf O O O Hf O Hf O Hf Hf O Hf O O O O O Hf Hf O Hf Hf O O O Hf O Hf Hf O O Hf O O O Hf O Hf Hf O O Y Y O Al Y Al O O Al Y O O Al O O O O O", "tags": "00001100011011111111101000011110101011010100110101001100111000000000110012211121221212212221111111212211222122122122121112221111221221122122211111111111111111111111", "positions_angstrom": [[4.75, 7.036, 8.746], [2.42, 5.132, 6.0], [0.911, 1.338, 6.264], [9.968, 1.146, 5.496], [8.055, 0.596, 12.176], [7.368, 5.681, 9.409], [4.015, 5.354, 6.377], [6.361, 6.863, 8.956], [9.177, 10.267, 5.928], [10.146, 8.167, 9.748], [5.406, 0.866, 12.337], [8.077, 5.046, 8.098], [2.197, 4.178, 12.594], [4.223, 0.837, 11.178], [6.637, 4.586, 10.361], [8.934, 7.887, 10.75], [3.225, 4.53, 10.248], [2.715, 7.401, 17.082], [4.587, 0.788, 9.613], [2.072, 8.744, 9.702], [1.796, 4.706, 9.495], [4.184, 5.686, 7.986], [3.019, 8.396, 10.98], [8.884, 2.545, 8.21], [4.571, 6.675, 5.589], [6.017, 2.934, 6.352], [1.333, 4.062, 6.593], [6.84, 1.422, 12.881], [9.272, 7.799, 12.299], [7.251, 5.52, 12.846], [3.532, 9.906, 11.638], [9.097, 10.41, 7.568], [0.69, 3.787, 12.068], [2.568, 8.235, 5.608], [3.381, 2.17, 11.45], [8.727, 3.839, 7.237], [7.909, 9.131, 10.457], [7.066, 1.1, 9.815], [7.56, 3.459, 6.148], [3.657, 6.387, 16.122], [10.188, 4.301, 6.6], [7.152, 2.963, 12.388], [1.618, 2.688, 5.758], [0.97, 7.788, 8.961], [1.432, 6.248, 9.149], [8.173, 0.213, 10.606], [4.386, 8.223, 7.685], [0.241, 2.336, 12.55], [6.209, 0.022, 7.604], [9.601, 0.698, 9.992], [0.701, 8.116, 7.426], [10.209, 9.089, 5.408], [0.668, 4.046, 10.449], [3.469, 3.8, 11.684], [6.171, 10.5, 5.974], [0.667, 1.459, 7.864], [8.446, 6.414, 10.321], [4.891, 4.244, 12.289], [4.186, 7.491, 10.23], [5.818, 1.536, 5.513], [7.659, 10.104, 5.398], [1.819, 3.884, 8.115], [4.148, 8.184, 6.062], [5.887, 1.155, 8.714], [1.2, 8.951, 6.122], [4.926, 4.071, 5.96], [9.696, 1.158, 8.454], [5.078, 9.391, 5.473], [10.083, 4.761, 12.75], [6.481, 4.428, 11.987], [1.77, 10.483, 6.134], [5.759, 2.565, 7.923], [1.511, 4.604, 19.738], [4.252, 2.474, 23.177], [0.252, 9.478, 21.589], [4.198, 0.929, 19.717], [9.929, 2.367, 15.881], [4.587, 9.453, 19.527], [6.918, 7.724, 22.074], [3.819, 10.35, 16.413], [4.255, 5.973, 23.176], [3.109, 0.725, 23.599], [7.115, 1.043, 19.953], [5.551, 7.723, 23.547], [8.091, 7.245, 15.118], [0.254, 5.976, 21.589], [5.502, 9.477, 21.591], [7.266, 5.134, 17.171], [0.299, 4.224, 23.544], [8.028, 2.474, 21.786], [8.03, 5.975, 21.784], [3.907, 10.253, 14.216], [4.549, 7.132, 19.307], [9.54, 0.185, 19.229], [3.888, 1.644, 14.701], [3.102, 5.868, 18.932], [8.215, 2.337, 17.802], [1.556, 0.742, 20.022], [8.358, 4.225, 23.597], [10.404, 6.024, 19.448], [5.5, 2.476, 21.59], [3.11, 7.726, 23.598], [2.375, 2.106, 17.373], [1.588, 7.399, 19.876], [0.249, 2.474, 21.586], [9.504, 2.474, 23.174], [3.108, 4.225, 23.602], [2.378, 9.012, 14.865], [5.55, 4.224, 23.546], [9.507, 9.474, 23.177], [2.807, 9.367, 18.666], [9.503, 5.974, 23.174], [0.302, 0.726, 23.546], [5.47, 2.405, 19.29], [1.667, 4.225, 22.073], [2.78, 9.476, 21.787], [10.011, 0.99, 17.263], [5.503, 5.974, 21.589], [9.771, 8.036, 19.012], [7.055, 7.906, 20.068], [10.282, 5.796, 17.437], [8.361, 0.727, 23.601], [4.254, 9.475, 23.176], [6.917, 0.725, 22.076], [0.109, 2.483, 18.628], [7.949, 9.261, 18.855], [9.033, 4.171, 16.965], [9.138, 4.508, 19.449], [2.778, 2.476, 21.788], [2.781, 5.974, 21.787], [2.132, 2.529, 19.213], [5.55, 0.726, 23.548], [1.667, 0.724, 22.072], [0.86, 9.412, 19.384], [6.802, 3.891, 19.937], [8.029, 9.475, 21.793], [1.669, 7.725, 22.073], [7.633, 7.612, 17.622], [8.36, 7.722, 23.6], [0.301, 7.726, 23.545], [6.916, 4.225, 22.073], [8.915, 4.661, 15.09], [8.79, 2.45, 19.696], [9.029, 6.293, 13.584], [7.246, 1.498, 14.434], [6.027, 9.728, 18.239], [9.756, 7.828, 16.444], [6.525, 6.024, 19.139], [5.21, 6.838, 16.121], [2.544, 9.175, 16.791], [9.175, 2.847, 13.877], [6.909, 6.677, 16.261], [3.541, 5.123, 17.169], [0.24, 7.186, 14.558], [1.91, 7.472, 13.99], [6.462, 0.314, 16.2], [3.913, 3.809, 19.399], [2.364, 7.729, 12.278], [3.767, 1.653, 16.452], [5.302, 2.011, 17.294], [0.774, 9.729, 17.218], [3.005, 6.299, 14.68], [5.649, 9.664, 14.6], [8.535, 10.075, 16.879]]}, "structure_after_r2SCAN": {"cell_angstrom": [10.5, 10.5, 29.0], "elements": "Si O Si O O Si Si O Si O O O O Si O Si O O O O Si O Si O O Si Si Si O O O O Si O O Si O O O Si O O O Si O Si O O O O O O O Si Si O O O O O O O Si Si Si O Si O O Si O O O Hf O O O Hf Hf O Hf O O O O O O O O O O Hf O O O Hf O O O Hf O O O O O Hf O O O Hf O Hf O Hf Hf O Hf O O O O O Hf Hf O Hf Hf O O O Hf O Hf Hf O O Hf O O O Hf O Hf Hf O O Y Y O Al Y Al O O Al Y O O Al O O O O O", "tags": "00001100011011111111101000011110101011010100110101001100111000000000110012211121221212212221111111212211222122122122121112221111221221122122211111111111111111111111", "positions_angstrom": [[4.75, 7.036, 8.746], [2.42, 5.132, 6.0], [0.911, 1.338, 6.264], [9.968, 1.146, 5.496], [8.041, 0.578, 12.167], [7.361, 5.676, 9.398], [4.015, 5.354, 6.377], [6.361, 6.863, 8.956], [9.177, 10.267, 5.928], [10.149, 8.177, 9.746], [5.378, 0.847, 12.248], [8.077, 5.046, 8.098], [2.161, 4.112, 12.573], [4.184, 0.808, 11.124], [6.607, 4.568, 10.314], [8.919, 7.89, 10.721], [3.208, 4.529, 10.247], [2.625, 7.26, 16.952], [4.566, 0.751, 9.568], [2.08, 8.756, 9.663], [1.785, 4.705, 9.488], [4.184, 5.686, 7.986], [2.996, 8.371, 10.945], [8.884, 2.545, 8.21], [4.571, 6.675, 5.589], [6.017, 2.934, 6.352], [1.333, 4.062, 6.593], [6.788, 1.396, 12.82], [9.258, 7.805, 12.27], [7.193, 5.493, 12.778], [3.504, 9.874, 11.614], [9.097, 10.41, 7.568], [0.665, 3.729, 12.021], [2.568, 8.235, 5.608], [3.331, 2.132, 11.387], [8.727, 3.839, 7.237], [7.889, 9.128, 10.422], [7.054, 1.107, 9.823], [7.56, 3.459, 6.148], [3.585, 6.264, 15.985], [10.188, 4.301, 6.6], [7.126, 2.929, 12.312], [1.618, 2.688, 5.758], [0.97, 7.788, 8.961], [1.427, 6.251, 9.163], [8.164, 0.205, 10.59], [4.386, 8.223, 7.685], [0.215, 2.275, 12.484], [6.209, 0.022, 7.604], [9.593, 0.694, 9.992], [0.701, 8.116, 7.426], [10.209, 9.089, 5.408], [0.654, 4.018, 10.414], [3.435, 3.752, 11.657], [6.171, 10.5, 5.974], [0.667, 1.459, 7.864], [8.441, 6.408, 10.311], [4.86, 4.178, 12.259], [4.181, 7.478, 10.227], [5.818, 1.536, 5.513], [7.659, 10.104, 5.398], [1.819, 3.884, 8.115], [4.148, 8.184, 6.062], [5.887, 1.155, 8.714], [1.2, 8.951, 6.122], [4.926, 4.071, 5.96], [9.696, 1.158, 8.454], [5.078, 9.391, 5.473], [10.046, 4.702, 12.677], [6.438, 4.387, 11.929], [1.77, 10.483, 6.134], [5.759, 2.565, 7.923], [1.378, 4.507, 19.588], [4.119, 2.36, 23.023], [0.119, 9.364, 21.435], [4.094, 0.777, 19.6], [9.832, 2.274, 15.77], [4.482, 9.316, 19.379], [6.785, 7.61, 21.92], [3.711, 10.251, 16.292], [4.122, 5.859, 23.022], [2.976, 0.611, 23.445], [6.992, 0.912, 19.802], [5.418, 7.608, 23.393], [8.015, 7.169, 15.002], [0.121, 5.862, 21.435], [5.369, 9.362, 21.436], [7.178, 5.027, 17.022], [0.166, 4.11, 23.39], [7.895, 2.36, 21.632], [7.897, 5.86, 21.63], [3.795, 10.152, 14.1], [4.428, 6.992, 19.156], [9.422, 0.093, 19.083], [3.751, 1.539, 14.571], [2.976, 5.752, 18.762], [8.091, 2.221, 17.653], [1.433, 0.629, 19.867], [8.225, 4.11, 23.443], [10.266, 5.928, 19.307], [5.366, 2.361, 21.436], [2.977, 7.611, 23.444], [2.218, 1.949, 17.24], [1.464, 7.291, 19.735], [0.116, 2.359, 21.432], [9.371, 2.359, 23.019], [2.975, 4.111, 23.448], [2.298, 8.887, 14.775], [5.417, 4.109, 23.392], [9.373, 9.359, 23.023], [2.699, 9.235, 18.525], [9.37, 5.859, 23.02], [0.169, 0.611, 23.392], [5.312, 2.284, 19.158], [1.534, 4.11, 21.919], [2.647, 9.361, 21.633], [9.897, 0.879, 17.127], [5.369, 5.86, 21.435], [9.647, 7.942, 18.879], [6.905, 7.804, 19.917], [10.197, 5.694, 17.313], [8.227, 0.612, 23.447], [4.121, 9.36, 23.022], [6.784, 0.61, 21.921], [-0.036, 2.406, 18.484], [7.825, 9.167, 18.718], [8.954, 4.066, 16.84], [8.997, 4.418, 19.299], [2.644, 2.361, 21.634], [2.648, 5.859, 21.633], [1.971, 2.427, 19.064], [5.417, 0.612, 23.394], [1.534, 0.61, 21.918], [0.751, 9.304, 19.234], [6.669, 3.765, 19.779], [7.896, 9.361, 21.639], [1.536, 7.61, 21.918], [7.527, 7.496, 17.494], [8.227, 7.607, 23.446], [0.168, 7.612, 23.391], [6.783, 4.11, 21.918], [8.86, 4.591, 14.98], [8.643, 2.339, 19.54], [8.984, 6.241, 13.48], [7.142, 1.481, 14.379], [5.907, 9.613, 18.087], [9.658, 7.741, 16.343], [6.427, 5.906, 18.971], [5.13, 6.736, 15.994], [2.452, 9.05, 16.664], [9.119, 2.779, 13.772], [6.829, 6.571, 16.119], [3.475, 4.987, 17.015], [0.179, 7.081, 14.488], [1.833, 7.369, 13.897], [6.348, 0.244, 16.084], [3.753, 3.663, 19.244], [2.297, 7.689, 12.204], [3.628, 1.552, 16.318], [5.151, 1.912, 17.168], [0.664, 9.605, 17.08], [2.942, 6.185, 14.54], [5.55, 9.606, 14.47], [8.422, 9.971, 16.756]]}, "run_times": ["melt and quench of 2 cells with the learned potential PET-MAD, 64 runs (164 atoms): 1,967 to 5,320 s each on 4 vCPUs (AMD EPYC, Intel Xeon).", "r²SCAN relaxation, 128 runs (164 atoms): 101 to 835 s each on 16 vCPUs (AMD EPYC, Intel Xeon).", "HSE06 single point, 4 runs (164 atoms): 487 to 615 s each on 16 vCPUs (AMD EPYC)."]}